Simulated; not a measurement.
{"film": "amorphous In–Ga oxide (In:Ga = 1:2)", "defect": "an oxygen vacancy", "series": "Oxygen vacancies in amorphous In–Ga oxide (In:Ga = 1:2), from site to site", "method": "Plane-wave PAW DFT in our DFT code, at the one k-point (¼, ¼, ¼) and at the film's own fixed lattice. r²SCAN found the structures, with the middle of a smooth cutoff at 330 eV in the searches and then at 540 eV. HSE06, DD-PBE0 and HISS are single points at those structures, at 510 eV. DD-PBE0 has 1/ε∞ = 0.284 of exact exchange, by the film's calculated ε∞, and HISS is a double range-separated hybrid. An even number of electrons was relaxed without spin, and then tested for a lower magnetic state in r²SCAN, but in the hybrids only at saddles with a narrow gap. \"HSE06, relaxed\" is no single point, but has each structure converged again in HSE06. At each charge DFT relaxed starting structures about the site, and for a full shell that stayed there a learned potential proposed more. The lowest form at the site was taken, which needn't be the lowest in the cell. Where hops were searched, it then settled, step by step, into any lower minimum that it reaches with its electrons kept, either over less than 0.2 eV or, if that minimum is no hop away, by a way no higher than its lowest hop. Values are for the settled form unless they say otherwise. A vacancy lies at that O site of the perfect film which is left over when all O are matched to those by the least movement, so it can move while trapped electrons stay on some of the same metals. An ionised one often settles at another site, and its main level then includes that move. Annealing, which wasn't done, would let an ionised one find lower sites and the glass close up further about it, and so raise its levels. A formation energy has the Fermi level at the conduction edge, counts O from ½O₂ and H from ½H₂ at rest, and has Kumagai and Oba's correction for a charge's images. A level (q/q′) is the Fermi level at which those charges tie. Levels are counted from the same method's conduction edge in the perfect cell, with its atoms at rest, so a negative one is in the gap and a positive one in the band. That edge is at Γ, from a 2×2×2 mesh. Electrons that spread over more than a quarter of the atoms are the band's, and give no value. Atoms' shares and charges, lengths and harmonic wavenumbers are r²SCAN's. A free energy adds the ideal gas and three modes for each atom that comes or goes, and no other change in the film's vibrations or edges. To see whether the glass itself had relaxed, each full shell's form was undone, with any missing O put back in the best of up to 25 holes. A form one hop away wasn't, and may include such a gain. It's the end of one of the lowest few hops, and others may end lower. In, Ga and Zn count as bonded to O within 2.65, 2.35 and 2.5 Å, and to H within 2.45, 2.2 and 2.25. A bond to O is broken or made if it passes that by 0.15 Å on both sides. Coordinates are in Å from the O, the vacant site, the H or the middle of two H.", "film's_making": "The film is modelled by 8 cubic, periodic and stoichiometric cells of 180 atoms, with no surface and no hydrogen of their own. A learned potential cooled each from a melt, at 10 K/ps from 1,900 to 700 K, at no pressure. r²SCAN relaxed the cells to zero pressure, though a cube keeps a shear stress of about 1 GPa, and aged them: it put a vacancy (neutral, and +2) or a proton at each O, or a hydride beside each metal atom, relaxed, undid that and relaxed again, and kept any form that was over 0.04 eV lower with no O–O or metal–metal bond. A wider search can still find lower ones. A sputtered or ALD film isn't made so, and its structure may differ.", "known_errors": "At 34 sites r²SCAN's search was repeated with twice the effort and another seed. Of their 60 forms, 49 kept their energy within 0.05 eV. Seven came out lower, by up to 0.4 eV (about 30% of r²SCAN's gap), and four higher, by up to 0.75. Forms in five compositions were relaxed again in cells eight times as large, in r²SCAN at the lower cutoff and with no new search. Some bare vacancies then gave their electrons to the band, and fell by 0.4 to 1.5 eV (30% of r²SCAN's gap or more), so the small cell can hold forms that a film wouldn't. They were all three neutral ones whose filled level lay within 0.3 eV of the conduction edge, three of 13 from there to 0.7, and seven of nine at +1 within 0.6, but none of 13 deeper forms. With electrons kept at the defect, 39 levels moved by 0.05 eV (root mean square; 4% of that gap), and 81 formation energies by 0.06, but 20 others, in which more than five atoms move over 0.5 Å, by 0.18 (15%). At the same structures, 16 r²SCAN levels differed in VASP by 0.04 eV, and 40 formation energies by 0.07 (root mean squares; 3 and 5% of the gap). From each method's conduction edge, 29 levels lay on average 0.57 eV higher in r²SCAN than in the RPA with G₀W₀'s edge, and 0.40 higher in HSE06 (19 and 14% of G₀W₀'s gap). DD-PBE0's and HISS's differed from the RPA's by 2 and 5% of it (root mean squares), though their gaps are 17% wider. Where the ionised vacancy barely stays at its site, how far it settles depends on the search. ", "lab_check": "We found no measured thermodynamic level or formation energy of this defect in an amorphous film, so those and their trends with composition are unchecked. In crystalline ZnO, each method makes the vacancy deep, with no stable +1 charge, as is observed. Its filled level's depth there was 32% (1.0 eV) less than its absorption peak's energy in HSE06, which misses our bar of 0.8 eV, and 9 to 11% less in DD-PBE0 and HISS. With no bar set, 53 neutral vacancies' filled levels in amorphous InGaZnO₄ were compared with the mean optical depths of states in two sorts of transistor, which were put down to vacancies only by comparison with DFT. On average HSE06's were 17 and 31% too shallow, DD-PBE0's 36 and 13% too deep, and HISS's within 15%. HSE06's gap of amorphous InGaZnO₄ is 21% under measured ones, and DD-PBE0's and HISS's are 8 to 9% over.", "cell": {"atoms": "In24 Ga48 O108", "side_Å": 13.1, "film's_density_g/cm³": 5.82}, "site": "cell 4, site 116 (InGa2), an O that was chosen at random, apart from its cell's others", "that_O_in_the_perfect_film": {"its_metals_(and_how_many_O_each_has)": "Ga at 1.84 Å (4 O), Ga at 1.99 Å (5 O), In at 2.09 Å (5 O)", "Bader_charge_e": -1.31, "electron's_potential_energy_over_the_mean_at_O_eV": -0.02, "atoms_within_3.5_Å_xyz": "O 0.00 0.00 0.00; Ga 1.24 1.33 0.26; Ga 0.38 -0.84 1.77; In -0.78 -0.15 -1.93; O 1.76 0.48 1.88; O -0.18 -2.52 1.08; O 2.60 1.17 -1.00; O 0.38 1.51 -2.61; O -2.68 -1.64 -0.07; In 0.74 -2.99 -0.76; O 0.74 2.98 0.81; O 2.60 -1.93 0.05; O -0.88 -2.39 -2.06; O -0.86 -0.62 3.11; O 1.88 -0.75 -2.65; O -2.74 0.48 -2.08"}, "cell's_gap_eV": {"r²SCAN": 1.86, "HSE06": 2.96, "DD-PBE0": 4.0, "HISS": 3.95, "HSE06, relaxed": 3.01}, "calculated_static_permittivity_in_the_correction": 12.8, "charges": [{"charge": "+2", "starting_structures": "29, of which 5 went to another place or bonding", "film's_change": {"furthest_move": "O by 1.20 Å", "move_over_0.5_Å": "10 O and 4 Ga", "bonds_broken": "6 In–O and 3 Ga–O", "bonds_made": "4 In–O and 6 Ga–O"}, "atoms_within_3.5_Å_xyz": "O -0.37 -1.97 0.90; Ga 1.67 1.60 0.68; In -0.95 -0.21 -2.31; O 1.65 0.22 1.88; Ga 0.40 -1.06 2.25; O 0.18 -1.84 -2.17; O 2.53 1.16 -0.88; In 0.94 -2.86 -0.60; O 0.39 1.43 -2.79; O 0.63 3.05 0.81; O -2.63 -1.81 -0.49; O 2.76 -1.92 0.11", "formation_energy_eV": {"r²SCAN": 3.97, "HSE06": 4.15, "DD-PBE0": 5.1, "HISS": 5.34, "HSE06, relaxed": 4.2}, "of_which_the_images'_correction_in_r²SCAN_eV": 0.35, "a_lower_form_one_hop_away": {"hop": "the vacancy moves", "barrier_in_r²SCAN_eV": 0.58, "formation_energy_eV": {"r²SCAN": 3.56, "HSE06": 3.82, "DD-PBE0": 4.78, "HISS": 5.07, "HSE06, relaxed": 3.86}}}, {"charge": "+1", "starting_structures": "7, of which 3 gave electrons to the conduction band", "trapped_electrons": {"of_the_highest_filled_level": "Ga with 3 O has 27% (and gains 0.41 e), In with 4 O has 17% (and gains 0.28 e)", "closest_of_those_metals": "Ga–In at 3.16 Å, against 3.33 in the perfect film"}, "film's_change": {"furthest_move": "Ga by 0.90 Å", "move_over_0.5_Å": "1 Ga and 2 O", "bonds_broken": "1 In–O and 1 Ga–O", "bonds_made": "1 In–O and 1 Ga–O"}, "trapped_electrons'_Kohn–Sham_level_eV": {"r²SCAN": -1.22, "HSE06": -1.82, "DD-PBE0": -2.76, "HISS": -2.46, "HSE06, relaxed": -1.77}, "formation_energy_eV": {"r²SCAN": 4.33, "HSE06": 4.37, "DD-PBE0": 4.87, "HISS": 5.11, "HSE06, relaxed": 4.37}, "of_which_the_images'_correction_in_r²SCAN_eV": 0.11}, {"charge": "0", "starting_structures": "34, of which 2 gave electrons to the conduction band", "trapped_electrons": {"of_the_highest_filled_level": "In with 4 O has 22% (and gains 0.62 e), Ga with 3 O has 21% (and gains 0.56 e)", "closest_of_those_metals": "In–Ga at 2.70 Å, against 3.33 in the perfect film"}, "film's_change": {"furthest_move": "In by 0.43 Å", "bonds_broken": "2 In–O"}, "atoms_within_3.5_Å_xyz": "Ga 0.96 1.17 0.05; In -0.70 0.02 -1.74; O 1.61 0.29 1.69; Ga 0.41 -1.00 2.14; O -0.15 -2.37 1.01; O 2.55 1.12 -0.98; O 0.70 2.86 0.73; O -2.67 -1.58 -0.05; O -1.18 -0.50 2.85; In 0.75 -2.98 -0.76; O 0.45 1.63 -2.77; O 2.64 -1.91 0.04; O -0.91 -2.41 -2.03; O 1.95 -0.72 -2.73; O -2.69 0.49 -2.09", "trapped_electrons'_Kohn–Sham_level_eV": {"r²SCAN": -1.37, "HSE06": -2.03, "DD-PBE0": -2.97, "HISS": -2.65, "HSE06, relaxed": -2.07}, "formation_energy_eV": {"r²SCAN": 3.6, "HSE06": 3.31, "DD-PBE0": 3.36, "HISS": 3.61, "HSE06, relaxed": 3.3}}], "level_(+2/0)_from_the_conduction_edge_eV": {"r²SCAN": -0.19, "HSE06": -0.42, "DD-PBE0": -0.87, "HISS": -0.87, "HSE06, relaxed": -0.45}, "that_level_with_the_lower_forms_one_hop_away_eV": {"r²SCAN": 0.02, "HSE06": -0.25, "DD-PBE0": -0.71, "HISS": -0.73, "HSE06, relaxed": -0.28}, "stable_charge_at_the_conduction_edge,_before_any_hop": {"r²SCAN": "0", "HSE06": "0", "DD-PBE0": "0", "HISS": "0", "HSE06, relaxed": "0"}, "those_methods_agree_on_it": true, "levels_with_every_charge_at_the_chosen_site_eV": {"(+2/+1)": {"r²SCAN": 0.35, "HSE06": 0.22, "DD-PBE0": -0.23, "HISS": -0.23, "HSE06, relaxed": 0.17}, "(+1/0)": {"r²SCAN": -0.73, "HSE06": -1.06, "DD-PBE0": -1.51, "HISS": -1.5, "HSE06, relaxed": -1.07}}, "correlation_energy_U_there,_the_second_electron's_level_less_the_first's_eV": {"r²SCAN": -1.08, "HSE06": -1.28, "DD-PBE0": -1.29, "HISS": -1.27, "HSE06, relaxed": -1.24}, "notes": ["At charge +2, the film doesn't go back once the defect is undone, but in r²SCAN stays 0.39 eV over where it began.", "In r²SCAN, the other charge is the stable one after that hop."], "note_on_the_runs": "A run of rough relaxations has up to four, with the time of all and the steps of the longest.", "run_times": ["rough r²SCAN relaxations of a search, in our DFT code, 25 runs (179 to 180 atoms): 57 to 559 s each on 8 vCPUs (AMD EPYC).", "relaxations with a learned potential, and not DFT, 2 runs (179 atoms): 7 to 8 s each on one shared H100.", "rough r²SCAN relaxations of a search, in our DFT code, 14 runs (179 to 180 atoms): 119 to 1,730 s each on 4 vCPUs (AMD EPYC, Intel Xeon).", "r²SCAN relaxation and single point, in our DFT code, 4 runs (179 to 180 atoms): 146 to 770 s each on 8 vCPUs (AMD EPYC, Intel Xeon).", "single points in HSE06, DD-PBE0, HISS, with the search for lower states, in our DFT code, 3 runs (179 atoms): 43 to 171 s each on one H100.", "HSE06 relaxation and single point, in our DFT code, 3 runs (179 atoms): 24 to 69 s each on one H100.", "the molecule O₂ in each method, in our DFT code (2 atoms): 44 s on one H200.", "r²SCAN force constants by finite differences, in our DFT code (180 atoms): 229 s on 8 vCPUs (AMD EPYC).", "rough r²SCAN relaxations of a search, in our DFT code (180 atoms): 8 s on one H200.", "r²SCAN relaxation and single point, in our DFT code (180 atoms): 12 s on one H200.", "single points in HSE06, DD-PBE0, HISS, with the search for lower states, in our DFT code (180 atoms): 38 s on one H200.", "HSE06 relaxation and single point, in our DFT code (180 atoms): 19 s on one H200.", "single points in r²SCAN, HSE06, DD-PBE0, HISS, with the search for lower states, in our DFT code (180 atoms): 125 s on one H200.", "single points in HSE06, with the search for lower states, in our DFT code (180 atoms): 38 s on one H200."]}